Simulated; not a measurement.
{"title": "Selective deposition: MoCl₅ [molybdenum pentachloride] on a layer of the inhibitor IiPr [1,3-diisopropylimidazol-2-ylidene] on amorphous SiO₂ with 4.1 OH per nm²", "layer": {"each_molecule_binds_by": "IiPr + H* → C₉H₁₇N₂*", "molecules_in_the_full_cell": 1, "molecules_per_nm2": 0.7, "note": "The layer is taken as given here, whether or not it would form and last at a process's temperature."}, "notation": "A star marks what is bound to the surface, and an inhibitor's group is written as its formula in square brackets.", "series": [{"series": "Selective deposition: MoCl₅ [molybdenum pentachloride] on a layer of IiPr [1,3-diisopropylimidazol-2-ylidene] on each surface", "what_changes": "the surface"}, {"series": "Selective deposition: each precursor on a layer of IiPr [1,3-diisopropylimidazol-2-ylidene] on amorphous SiO₂ with 4.1 OH per nm²", "what_changes": "the precursor"}, {"series": "Selective deposition: MoCl₅ [molybdenum pentachloride] on a layer of each inhibitor on amorphous SiO₂ with 4.1 OH per nm²", "what_changes": "the inhibitor"}], "method": {"slab": "The slab was cut from a glass that the learned potential PET-MAD-S 1.6 quenched from the melt, and that r²SCAN+rVV10 relaxed to zero stress. Its lower part is held, and the cut bonds there are capped with H or OH. That potential chose which silanols to condense, and annealed the top, and r²SCAN+rVV10 then chose among several forms. Learned potentials proposed the layer's packing. For this record DFT relaxed all but the 34 held atoms of the slab's 128 (Si₂₉C₉H₂₈N₂O₆₀), in a periodic cell of 12.05 by 12.04 Å at 91° (1.45 nm²) that is 27.5 Å high.", "dft": "Plane-wave PAW DFT, with a cutoff of 540 eV (around which the plane waves fade out), the Γ point alone, Gaussian smearing of 0.01 eV and a dipole correction. Each gas is one molecule in a box, at the same cutoff. Structures were converged on r²SCAN+rVV10's own forces, to 0.05 eV/Å, or at worst 0.1, unless a doubt says otherwise, by our optimiser, in which a learned potential only chooses the next point. Each energy is then a single point with a search for lower electronic states, magnetic ones included. The values in HSE06-D3(BJ), optB88-vdW and rev-vdW-DF2 are such single points on r²SCAN+rVV10's structures, and not those methods' own minima or saddles.", "search": "The structures were proposed by the potential PET-MAD (PET-MAD-S 1.6, learned from r²SCAN without spin), with D3(BJ) added. For binding, the whole precursor was dropped on the layer from up to 32 starts, and the lowest were briefly annealed with the layer. A reaction's own start counts as bound too, unless the potential's way in to it has a hump that would hinder it. A lower start behind such a hump is noted, or listed as a reaction if it binds by over 1.8 eV. Each search's energies count from the lowest, in DFT, of a few forms of the layer alone, among them any lower one that it had itself made. These reactions were searched, unless a note says otherwise: the sort that is fastest on the clean face and up to two others, at the roomiest places that the layer leaves, and the likeliest of a few sorts of attack on the inhibitor. For each, the precursor was lowered into the layer from up to 32 starts, held with its bonds half made, and annealed. The lowest structures were climbed to saddles, or scanned along those bonds. Where the top was low, the precursor was also drawn back out by stages, to look for a higher point on its way in. DFT then converged the best path's top and its products, but didn't follow the path between them. A saddle has a negative curvature in DFT along the reacting bonds, and may have soft unstable motions besides. Where none was reached, the top is a structure that springs held, without the springs' energy, which can lie above or below the true saddle. Where the way in has a top too, the values are for the one whose free energy at 500 K is estimated to be higher, and each rate takes whichever is higher by its own method and temperature. A second learned potential also annealed some of the best structures, and its structure is used where DFT found that clearly lower. A lower pose or path, or another reaction altogether, may exist.", "states": "All of these are r²SCAN+rVV10's, unless a key names another method. An atom's number is its place in the cell, and a bonded neighbour is any atom within about 1.3 times the sum of the covalent radii, which at a saddle can be a mere contact. Energies count from the surface before the step, with any arriving gas far away. Atoms' moments are Hirshfeld's. A slab's gap and edges are those of the whole thin slab at its k-points, surface states and underside included, so they aren't the material's own. The dipole is the whole cell's, and is positive where its positive end is on top. The room above a site is the mean distance to the inhibitors' nearest heavy atom from points 1.5, 3 and 4.5 Å above it, each counted up to 6 Å. Positions are those of the precursor and the atoms that hold it, with the vacuum along +z.", "rates": "Rates are by transition-state theory, from each named method's energies on r²SCAN+rVV10's structures, with a value for each temperature. The spread is the range of the methods' logarithms. rev-vdW-DF2 and optB88-vdW are close kin, so their agreement shows little. Gases are ideal, with their translation, rigid rotation, symmetry number and spin. Calculated vibrations are r²SCAN+rVV10's harmonic ones, of the whole molecule and of the surface's light atoms that it engages. A small imaginary one counts as real, and any under 50 cm⁻¹ is raised to that. Vibrations from the clean face are r²SCAN+rVV10's harmonic ones for the same sort of state without the inhibitor, so they leave out any entropy that crowding takes. Estimated vibrations come from a rule of ours, which turns a gas's rigid motions into soft vibrations and is fitted to calculated ones, so their prefactors are only typical ones. On 919 calculated states, most of them outside that fit, it misses the free energy's thermal part by 12% on average (about 13-fold in a rate at 280 °C), and by far more with bulky ligands, so it's shifted to match a like calculated state where there is one. Every site is taken to cover 0.2 nm², to match the calculated one, to ignore its neighbours and to trap each molecule that strikes it while it's empty. Desorption follows from that by detailed balance. “At once” marks a constant over kT/h, about 10¹³ s⁻¹, where this theory fails and no spread is given. A reaction's rate is how fast an unreacted site is converted for good, if that were its only reaction. A product can fall back until its by-product leaves, or until a further step uses it up, which is assumed to take a second. Only the time that a site spends unreacted is counted, so a rate can exceed that step's. The rate includes the wait for a molecule, so it can't exceed the collisions, and methods that all reach that limit may still differ on the barrier. Tunnelling, other conformers and a weakly bound molecule's free gliding are left out, so the spread isn't the whole error. These are single steps on an ideal face, and not rates of growth."}, "known_errors": ["This method's transition states missed our check against measurements: r²SCAN+rVV10 put 18 of 19, mostly of small molecules on silicon and metals, lower against the gas than experiments do, and was off by 0.38 eV on average (76% of their mean size, or 3.7 decades in a rate at 250 °C), and rev-vdW-DF2 by 0.30 eV (59%). A second check judged r²SCAN+rVV10's mean errors by pass marks that we fixed beforehand. Its measurements are mostly of small molecules, and its desorptions mostly of weakly bound ones, near 200 K. The 55 free-energy barriers to desorption from metals were 22% off, mostly too high, which passes, but is no better than guessing one value for all (rev-vdW-DF2 was 30% off, mostly too low, and misses). Without Au and Ag r²SCAN+rVV10's error is 32%, which would miss. The 31 on bare oxides and graphite were 18% off, which passes (rev-vdW-DF2 was 29% off, and misses). The 20 prefactors of desorption were 1.5 decades off, mostly too high, which only just passes, but is no better than guessing one value for all. The 16 free-energy barriers to a first reaction on metals were 26% off, mostly too low, which misses (rev-vdW-DF2 was 26% off, mostly too low, and misses). The 14 free-energy barriers to a layer's decomposition on metals were 51% off, mostly too high, which misses, and is no better than guessing one value for all (rev-vdW-DF2 was 50% off, and misses). The worst was four times too high, in a perfect layer that left its fragments no free site, and 3 more layers gave no value. The 10 chances that a precursor reacts at a collision were 4.2 decades off, too high in 8, which misses, and is no better than guessing one value for all (rev-vdW-DF2 was 4.0 decades off, too high in 8, and misses). About half of those references are our estimates from the dose that saturates a face, whereas the calculation is for its best site. The 12 chances that H₂ or CH₄ reacts at a collision with a metal were 1.6 decades off, too high in 12, which passes (rev-vdW-DF2 was 1.0 decades off, too high in 10, and passes). The 43 full layers' densities were 27% off, which misses. On metals the outcome was right for 42 of 43 molecules that react on heating, and 18 of 27 that leave whole, which misses. Another 5 of its slowest cases hadn't ended. No rate was checked for a precursor of Mo, Ru or Hf, on a native oxide, or for any precursor on a layer.", "The layer is one packing in a small periodic cell, on an ideal slab, and a missing molecule repeats in every cell. A real layer has a range of gaps, and boundaries and dirt, and can spread aside to make room. A co-reactant can also change it, as by hydrolysing a silane's remaining ligands. So these numbers don't say whether a real film grows. No barrier in a layer has been checked against a measurement.", "Forty cases on layers were searched again, from another seed and with twice the effort. In r²SCAN+rVV10, 76 bound states moved by 0.06 eV on average (5% of the binding), and three were lower by 0.2 to 0.9 eV. 126 reactions' tops moved by 0.15 eV (13% of their mean distance from the gas's level): 12 were lower by 0.2 to 1.3 eV, and 14 higher by 0.2 to 1.0. So the fastest rate at 250 °C moved over a hundredfold on 17 of 75 faces. Both searches share their potentials and their rules for sites, and can miss the same path.", "Outside the rates, energies are electronic ones, extrapolated to no smearing, with no zero-point, thermal or entropy terms and no spin–orbit coupling. They hold for this slab and coverage, and the slab's size wasn't varied for this case.", "These are calculated steps on ideal slabs, and no forecast of whether or where a film grows, even where the methods agree. A rule that we built on such steps called 22 of 50 published cases of selective deposition rightly (44%), where always saying “no selectivity” gets 25.", "The SiO₂ slab isn't in its lowest form. The values here count from the slab as it was prepared, unless they say otherwise."], "doubts": ["This is one patch of 1.5 nm² of one glass, whose sites differ from each other and from other patches'. It has strained small rings, and hollows about 5 Å deep."], "on_the_full_layer": {"the_layer_alone": {"room_above_the_roomiest_site_Å": 6.0, "gap_eV": {"r²SCAN+rVV10": 4.85, "HSE06-D3(BJ)": 6.14}, "band_edges_from_the_vacuum_eV": {"r²SCAN+rVV10": {"highest_filled": -6.34, "lowest_empty": -1.49}, "HSE06-D3(BJ)": {"highest_filled": -7.2, "lowest_empty": -1.06}}, "dipole_e_Å": 0.16}, "binding": {"doubts": ["Some of these results are doubtful; see the notes after them."], "value": {"quantity": "adsorption energy of the whole precursor, which is negative where it binds", "eV": {"r²SCAN+rVV10": -2.3, "HSE06-D3(BJ)": -2.32, "optB88-vdW": -2.21, "rev-vdW-DF2": -1.94}, "agreement": "The slab's 4 methods with dispersion agree on the sign, and span 0.38 eV, or 17% of r²SCAN+rVV10's value."}, "held_by": "bonding of its Mo to the face's O and hydrogen bonding of its Cl to the face's H", "shortest_distances_Å": {"its Cl to the face's H": 2.1, "its Mo to the face's O": 1.87}, "height_of_its_Mo_above_the_undisturbed_layer's_highest_heavy_atom_Å": -0.4, "bader_charge_of_the_bound_molecule_e": -0.34, "changes_among_the_surface's_own_bonds": "O98–H99 parted", "notes_on_the_results": {"doubts": ["A proton of the surface has already moved in the bound state, from which no path was searched, so a barrier from it is an upper limit, and a rate that waits on it a lower one."]}}, "reactions": [{"sort": "exchange of its Cl with the face's O–H", "equation": "O–H* + MoCl₅ → O–MoCl₄* + HCl", "outcome": "DFT converged a saddle. On the way in between the inhibitors, the potential found no hump that lay above both its own top of the reaction and a level 1.1 eV under the gas.", "doubts": ["Some of these results are doubtful; see the notes after them."], "values": [{"quantity": "energy of the saddle, from the layer and the gas apart", "eV": {"r²SCAN+rVV10": -0.39, "HSE06-D3(BJ)": -0.34, "optB88-vdW": -0.38, "rev-vdW-DF2": -0.18}, "agreement": "The slab's 4 methods with dispersion agree on the sign, and span 0.21 eV, or 54% of r²SCAN+rVV10's value."}, {"quantity": "barrier, from the bound precursor to the saddle", "eV": {"r²SCAN+rVV10": 1.91, "HSE06-D3(BJ)": 1.99, "optB88-vdW": 1.83, "rev-vdW-DF2": 1.77}, "agreement": "The slab's 4 methods with dispersion span 0.22 eV, or 12% of r²SCAN+rVV10's value."}, {"quantity": "that top less the same reaction's on the clean face, each from its own reactants apart, in its own cell and at its own best site, which needn't be the same one", "eV": {"r²SCAN+rVV10": 0.02, "HSE06-D3(BJ)": 0.17, "optB88-vdW": 0.24, "rev-vdW-DF2": 0.13}, "agreement": "The slab's 4 methods with dispersion agree on the sign, and span 0.22 eV."}, {"quantity": "reaction energy with all the products on the surface, from the layer and the gas apart", "eV": {"r²SCAN+rVV10": -1.38, "HSE06-D3(BJ)": -1.45, "optB88-vdW": -1.42, "rev-vdW-DF2": -1.16}, "agreement": "The slab's 4 methods with dispersion agree on the sign, and span 0.29 eV, or 21% of r²SCAN+rVV10's value."}, {"quantity": "reaction energy with its last product in the gas, from the layer and the gas apart", "eV": {"r²SCAN+rVV10": -0.8, "HSE06-D3(BJ)": -0.86, "optB88-vdW": -0.81, "rev-vdW-DF2": -0.61}, "agreement": "The slab's 4 methods with dispersion agree on the sign, and span 0.25 eV, or 31% of r²SCAN+rVV10's value."}], "states": [{"state": "the reaction's top", "energy_eV": -0.39, "lengths_Å": {"H91–Cl131": 1.6, "Mo129–O94": 2.09, "O90–H91": 1.15, "H95–O90": 1.06, "Mo129–Cl131": 2.72, "O94–H95": 1.47}, "height_of_its_Mo_above_the_undisturbed_layer's_highest_heavy_atom_Å": -1.4, "bonded_neighbours_Å": {"O90": "H95 1.06, H91 1.15, Si69 1.66", "H91": "O90 1.15, Cl131 1.60", "O94": "Si72 1.63, Mo129 2.09", "H95": "O90 1.06", "Mo129": "O96 2.07, O94 2.09, Cl130 2.33, Cl133 2.33, Cl134 2.41, Cl132 2.41, Cl131 2.72, Si72 2.78", "Cl131": "H91 1.60, Mo129 2.72"}, "bader_charges_e": {"O90": -1.44, "H91": 0.57, "O94": -1.4, "H95": 0.68, "Mo129": 2.25, "Cl131": -0.55}, "moments_muB": {"cell": 1.0, "Mo129": 0.84}, "gap_eV": {"r²SCAN+rVV10": 0.67, "HSE06-D3(BJ)": 1.89}, "dipole_e_Å": -0.48}, {"state": "the products on the surface", "energy_eV": -1.38, "lengths_Å": {"H91–Cl131": 1.32, "Mo129–O94": 1.9, "O90–H91": 1.71, "H95–O90": 0.98, "Mo129–Cl131": 4.7, "O94–H95": 1.8}, "height_of_its_Mo_above_the_undisturbed_layer's_highest_heavy_atom_Å": -1.7, "bonded_neighbours_Å": {"O90": "H95 0.98, Si69 1.62", "H91": "Cl131 1.32", "O94": "Si72 1.67, Mo129 1.90", "H95": "O90 0.98", "Mo129": "O94 1.90, O96 2.12, Cl133 2.29, Cl132 2.30, Cl130 2.32, Cl134 2.39, Si72 2.73", "Cl131": "H91 1.32"}, "bader_charges_e": {"O90": -1.46, "H91": 0.42, "O94": -1.3, "H95": 0.66, "Mo129": 2.29, "Cl131": -0.43}, "moments_muB": {"cell": 1.0, "Mo129": 0.8}, "gap_eV": {"r²SCAN+rVV10": 0.65, "HSE06-D3(BJ)": 1.89}, "dipole_e_Å": -0.11}, {"state": "the surface without what leaves", "energy_eV": -0.8, "lengths_Å": {"Mo129–O94": 1.89, "H95–O90": 0.97, "O94–H95": 1.86}, "height_of_its_Mo_above_the_undisturbed_layer's_highest_heavy_atom_Å": -1.7, "bonded_neighbours_Å": {"O90": "H95 0.97, Si69 1.60", "O94": "Si72 1.68, Mo129 1.89", "H95": "O90 0.97", "Mo129": "O94 1.89, O96 2.13, Cl133 2.29, Cl132 2.30, Cl130 2.33, Cl134 2.39, Si72 2.73"}, "bader_charges_e": {"O90": -1.48, "O94": -1.28, "H95": 0.65, "Mo129": 2.3}, "moments_muB": {"cell": 1.0, "Mo129": 0.8}, "gap_eV": {"r²SCAN+rVV10": 0.72, "HSE06-D3(BJ)": 1.96}, "dipole_e_Å": 0.06}], "positions_Å": {"the reaction's top": "Si69 5.91 11.31 14.39; Si72 8.15 6.49 14.75; O90 7.12 10.30 14.91; H91 7.31 10.25 16.04; O94 7.56 7.91 15.30; H95 7.21 9.25 14.82; Mo129 6.74 7.13 17.06; Cl130 8.75 6.78 18.18; Cl131 7.51 9.69 17.53; Cl132 5.79 5.10 17.94; Cl133 5.57 7.89 18.93; Cl134 4.73 7.47 15.78"}, "notes_on_the_results": {"doubts": ["Its saddle wasn't followed down to the reactants and the products."]}}], "not_searched": ["No attack on the inhibitor was searched, since none of the usual sorts suits it and this precursor.", "The clean face's reaction MoCl₅ → MoCl₄* + Cl* wasn't searched here."], "rates": {"celsius": [250, 400, 550], "gas_pressure_Pa": 10, "log10_collisions_with_a_site_per_second": [4.1, 4.1, 4.0], "the_whole_molecule": {"vibrations": "estimated", "entropy_of_adsorption_J_per_mol_K_at_400_C_and_1_bar": -214, "desorption": {"log10_prefactor_per_second_at_400_C": 19.0, "arrhenius_activation_energy_eV_at_400_C": {"r²SCAN+rVV10": 2.34, "rev-vdW-DF2": 1.98, "optB88-vdW": 2.25, "HSE06-D3(BJ)": 2.36}, "log10_rate_constant_per_second": {"r²SCAN+rVV10": [-3.5, 1.5, 4.7], "rev-vdW-DF2": [0.0, 4.2, 6.9], "optB88-vdW": [-2.7, 2.2, 5.2], "HSE06-D3(BJ)": [-3.7, 1.4, 4.6], "spread": [3.7, 2.8, 2.3]}}, "log10_share_of_sites_taken_if_it_did_not_react": {"r²SCAN+rVV10": [0.0, 0.0, -0.7], "rev-vdW-DF2": [0.0, -0.4, -2.9], "optB88-vdW": [0.0, 0.0, -1.2], "HSE06-D3(BJ)": [0.0, 0.0, -0.6], "spread": [0.0, 0.4, 2.3]}}, "reactions": [{"equation": "O–H* + MoCl₅ → O–MoCl₄* + HCl", "vibrations": "calculated and from the clean face and estimated", "over_its_transition_state_from_the_bound_molecule": {"log10_prefactor_per_second_at_400_C": 13.2, "arrhenius_activation_energy_eV_at_400_C": {"r²SCAN+rVV10": 1.91, "rev-vdW-DF2": 1.77, "optB88-vdW": 1.84, "HSE06-D3(BJ)": 1.99}, "log10_rate_constant_per_second": {"r²SCAN+rVV10": [-5.2, -1.1, 1.5], "rev-vdW-DF2": [-3.8, -0.1, 2.4], "optB88-vdW": [-4.5, -0.6, 2.0], "HSE06-D3(BJ)": [-6.0, -1.7, 1.0], "spread": [2.2, 1.6, 1.4]}}, "log10_reverse_rate_constant_per_second": {"r²SCAN+rVV10": [1.2, 3.1, 4.3], "rev-vdW-DF2": [1.2, 3.1, 4.3], "optB88-vdW": [0.6, 2.7, 3.9], "HSE06-D3(BJ)": [0.0, 2.2, 3.5], "spread": [1.2, 0.9, 0.8]}, "desorption_of_its_by_product": {"log10_prefactor_per_second_at_400_C": 14.3, "arrhenius_activation_energy_eV_at_400_C": {"r²SCAN+rVV10": 0.47, "rev-vdW-DF2": 0.44, "optB88-vdW": 0.51, "HSE06-D3(BJ)": 0.48}, "log10_rate_constant_per_second": {"r²SCAN+rVV10": [9.8, 10.8, 11.4], "rev-vdW-DF2": [10.0, 11.0, 11.6], "optB88-vdW": [9.4, 10.5, 11.2], "HSE06-D3(BJ)": [9.7, 10.8, 11.4], "spread": [0.6, 0.5, 0.4]}}, "log10_chance_that_a_colliding_molecule_reacts_before_it_leaves": {"r²SCAN+rVV10": [-1.7, -2.6, -3.2], "rev-vdW-DF2": [-3.8, -4.3, -4.5], "optB88-vdW": [-1.8, -2.8, -3.3], "HSE06-D3(BJ)": [-2.2, -3.1, -3.6], "spread": [2.1, 1.7, 1.3]}, "log10_rate_per_site_per_second": {"r²SCAN+rVV10": [-5.2, -1.1, 0.8], "rev-vdW-DF2": [-3.8, -0.4, -0.5], "optB88-vdW": [-4.5, -0.6, 0.7], "HSE06-D3(BJ)": [-6.0, -1.7, 0.4], "spread": [2.2, 1.3, 1.3]}}]}}, "run_times": ["annealing of the layer with the learned potential PET-MAD and D3(BJ) (128 atoms): 462 s on 16 vCPUs (AMD EPYC).", "search for the precursor's poses on the layer with the learned potential PET-MAD and D3(BJ) (134 atoms): 602 s on 16 vCPUs (Intel Xeon).", "search for the precursor's reaction in the layer with the learned potential PET-MAD and D3(BJ) (134 atoms): 2,700 s on 16 vCPUs (Intel Xeon).", "r²SCAN+rVV10 relaxation of a molecule in the DFT code, with the learned potential PET-MAD choosing the steps, 2 runs (2 to 6 atoms): 15 to 104 s each on 8 vCPUs (AMD EPYC).", "r²SCAN+rVV10 single point of a molecule in the DFT code, with a search for lower electronic states, 2 runs (2 to 6 atoms): 16 to 59 s each on 8 vCPUs (AMD EPYC).", "r²SCAN+rVV10 relaxation, with the learned potential PET-MAD choosing the steps, 7 runs (128 to 134 atoms): 128 to 285 s each on 16 vCPUs (AMD EPYC, Intel Xeon).", "anneals by molecular dynamics, and relaxations with a learned potential, and not DFT, 2 runs (134 atoms): 137 to 173 s each on one shared H100.", "r²SCAN+rVV10 single point, with a search for lower electronic states, 5 runs (128 to 134 atoms): 57 to 268 s each on 16 vCPUs (AMD EPYC, Intel Xeon).", "r²SCAN+rVV10 search for a saddle in the DFT code, with the learned potential PET-MAD choosing the steps, 2 runs (134 atoms): 279 to 283 s each on 16 vCPUs (AMD EPYC).", "rev-vdW-DF2 single point, with a search for lower electronic states (128 atoms): 59 s on 16 vCPUs (Intel Xeon).", "optB88-vdW single point, with a search for lower electronic states (128 atoms): 64 s on 16 vCPUs (AMD EPYC).", "HSE06-D3(BJ) single point, with a search for lower electronic states (128 atoms): 212 s on 16 vCPUs (AMD EPYC).", "rev-vdW-DF2 single point of a molecule in the DFT code, with a search for lower electronic states, 2 runs (2 to 6 atoms): 15 to 35 s each on 8 vCPUs (AMD EPYC).", "optB88-vdW single point of a molecule in the DFT code, with a search for lower electronic states, 2 runs (2 to 6 atoms): 11 to 36 s each on 8 vCPUs (AMD EPYC).", "HSE06-D3(BJ) single point of a molecule in the DFT code, with a search for lower electronic states (6 atoms): 16 s on one H200.", "HSE06-D3(BJ) single point of a molecule in the DFT code, with a search for lower electronic states (2 atoms): 14 s on 8 vCPUs (AMD EPYC).", "rev-vdW-DF2 single points on 4 structures in the DFT code, with a search for lower electronic states (134 atoms): 200 s on 16 vCPUs (AMD EPYC).", "optB88-vdW single points on 4 structures in the DFT code, with a search for lower electronic states (134 atoms): 474 s on 16 vCPUs (AMD EPYC).", "HSE06-D3(BJ) single points on 4 structures in the DFT code, with a search for lower electronic states (134 atoms): 1,843 s on 16 vCPUs (AMD EPYC).", "r²SCAN+rVV10 force constants by finite differences in the DFT code, 2 runs (128 to 134 atoms): 941 to 4,158 s each on 16 vCPUs (Intel Xeon).", "r²SCAN+rVV10 force constants by finite differences in the DFT code (6 atoms): 446 s on 8 vCPUs (AMD EPYC)."]}